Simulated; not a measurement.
{"formula": "Mg3Pt4Zn", "space_group": "I4/mmm", "property": "relaxed structure and formation energy", "method": {"name": "r²SCAN", "program": "our DFT code", "known_error": "On alloys and other crystals with few anions or none in our tests, it missed measured formation enthalpies by 0.05 eV per atom and volumes by 1.5% on average. Its competing phases and elements may have used any of our builds. Put on one zero, their energies agreed within 0.13 meV per atom in nine of ten, but about one magnetic run in fifty ended in another state."}, "notes": ["A learned potential took the relaxation's first steps, and DFT finished it. No distortion of lower symmetry was looked for, except any that an order of spins or orbitals brings, so the crystal may be unstable against one.", "The values with spin–orbit coupling rest on a further run, with no atom moved. All the others leave it out. In our tests on six compounds, our DFT code and VASP differed by 0.01 eV per atom on average in the coupling's effect on the formation energy.", "The hull is built from a list of measured and predicted phases of these elements, in the same method. Most of those were relaxed by a learned potential and then loosely by DFT, which in a few left the potential's cell as it was.", "In our tests the cohesive energies of 22 transition metals missed by 0.4 eV per atom on average, and a compound carries its elements' errors in proportion.", "The states at the Fermi level are averaged over about 0.1 eV.", "A label such as Mg1 counts that element's sites, in the structure's order.", "The formation energy is relative to hcp Mg, fcc Pt and hcp Zn.", "Our list of phases has no other structure of this formula, so none was compared."], "values": {"formation_energy_eV_per_atom": -0.847, "energy_above_hull_meV_per_atom": 0, "cohesive_energy_eV_per_atom": 4.51, "band_gap_eV": 0.0, "states_at_fermi_level_per_eV_per_atom": 0.21, "unenhanced_sommerfeld_coefficient_mJ_per_K2_per_mol_of_atoms": 0.49, "density_g_per_cm3": 12.65, "volume_Å3_per_atom": 15.07, "magnetic_order": "none", "formation_energy_with_spin_orbit_eV_per_atom": -0.812, "band_gap_with_spin_orbit_eV": 0.0, "states_at_fermi_level_with_spin_orbit_per_eV_per_atom": 0.21, "dimensions_of_bonding": 3, "is_polar": false, "nearest_neighbours_Å": {"Mg–Pt": 2.69, "Pt–Zn": 2.69}, "neighbours": {"Mg1": "8 Pt at 2.69 Å and 4 Zn at 2.93 Å [cuboctahedron]", "Mg2": "8 Pt at 2.74 Å and 4 Mg at 2.93 Å [cuboctahedron]", "Pt": "6 Mg (2 at 2.69 and 4 at 2.74 Å), 2 Zn at 2.69 Å and 4 Pt at 2.93 Å [cuboctahedron]", "Zn": "8 Pt at 2.69 Å and 4 Mg at 2.93 Å [cuboctahedron]"}, "lowest_mixture_of_other_formulas": [{"formula": "MgPt", "space_group": "P4/mmm", "share_of_atoms": 0.5, "formation_energy_eV_per_atom": -0.912, "structure_is_by_analogy": true}, {"formula": "MgPt2Zn", "space_group": "I4/mmm", "share_of_atoms": 0.5, "formation_energy_eV_per_atom": -0.78, "structure_is_from": "OQMD"}], "energy_above_that_mixture_meV_per_atom": -1}, "structure": {"cell": {"a": 4.146, "c": 14.031}, "sites": [["Mg", "2a", 0, 0, 0], ["Mg", "4e", 0, 0, 0.2499], ["Pt", "8g", 0, 0.5, 0.1222], ["Zn", "2b", 0, 0, 0.5]], "relaxed_in": "r²SCAN", "before_relaxation": {"source": "a calculated one from the Alexandria database", "space_group": "I4/mmm", "cell": {"a": 4.182, "c": 14.18}, "sites": [["Mg", "2a", 0, 0, 0], ["Mg", "4e", 0, 0, 0.2499], ["Pt", "8g", 0, 0.5, 0.1228], ["Zn", "2b", 0, 0, 0.5]]}}, "notes_on_the_results": {"notes": ["The relaxed crystal is itself among the listed phases, one from Alexandria.", "No lower state came from starting with parallel spins."]}, "run_times": {"relaxation_and_ground_state": ["The learned potential PET-MAD, first guess at the structure, which DFT may not use (8 atoms): 13 s on 4 vCPUs (AMD EPYC).", "Our DFT code, r²SCAN single point, 5 runs (8 atoms): from 3 s (288 k-points, light settings) to 15 s (800 k-points) on 4 vCPUs (AMD EPYC), summing to 42 s.", "Our DFT code, r²SCAN relaxation (8 atoms, 400 k-points, 6 steps): 17 s on 4 vCPUs (AMD EPYC).", "Our DFT code, r²SCAN single point with band energies (8 atoms, 400 k-points, bands at 172 k-points): 10 s on 4 vCPUs (AMD EPYC).", "Our DFT code, r²SCAN single point with density of states (8 atoms, 147 k-points, 1,176-point k-mesh for the density of states): 6 s on 4 vCPUs (AMD EPYC).", "Our DFT code, r²SCAN+SOC single point with density of states (8 atoms, 147 k-points, 1,176-point k-mesh for the density of states): 13 s on 16 vCPUs (AMD EPYC).", "Together these used 9.3 vCPU-minutes."]}}